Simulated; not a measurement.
{"material": "amorphous Nb₀.₇Si₀.₃O₂.₃₅ on GaN", "family": "amorphous insulators on GaN and silicon carbide", "design": {"channel": "GaN", "host": "Nb", "guest": "Si", "share": 0.3, "nitrogen": 0}, "what": "one periodic stack of amorphous Nb₀.₇Si₀.₃O₂.₃₅ and GaN(0001), with two interfaces", "formula": "Ga120Nb24H18N120O89Si10", "method": "Quenched from the melt with the learned potential PET-MAD, and partly relaxed in r²SCAN with the channel's inner planes held. The barriers use this stack's line-up, HSE06 edges for the channel, and dielectric-dependent PBE0 edges for the vibrating glass. The channel is two mirrored halves, whose backs are capped with hydrogen and face each other across a gap.", "check_against_measurements": {"summary": "Barriers for holes were compared with 18 photoemission values from three groups, mostly of simple oxides on GaN. A change of insulator within one group's values was 0.63 eV off, against 1.03 eV for predicting no change, but among the metal oxides alone it was hardly better than predicting no change. Barriers for electrons failed the same check (1.6 eV off, no better than no change), and oxynitrides, the interface's own dipole and the other properties are unchecked.", "properties": {"barrier for holes": {"bar": "missed, with an error in a change of 0.63 eV, where 0.5 was allowed and predicting no change gives 1.03", "least_change_taken_as_resolved": "0.65 eV"}}, "failed": {"barrier for electrons": "an error in a change of 1.63 eV, against a bar of 0.50 and 1.60 for predicting no change"}}, "known_limit": "Against 12 measured cases on GaN and SiC, ten of this method's conduction edges were within about 0.8 eV, as often high as low. MgO's was about 3 eV too low, and that of an oxide of Al and Ti 1.5 eV too high. So a change in the barrier for electrons between insulators was no better than predicting none.", "caveats": ["By our own rule, a cell is partly crystallised if its cations' strongest Bragg peak is over half a perfect crystal's. Glassy ones have 0.15 to 0.4 of it, and some lie between.", "The hybrid's gaps of these glasses can miss those of real films by about 2 eV either way. Silica's is 9.9 eV against a measured 8.9 (Afanas'ev and Stesmans, 2000), and MgO's barriers on GaN are 2.3 eV for holes and 0.1 for electrons, against a measured 1.2 and 2.8 (Supardan and colleagues, 2019)."], "quench_ps": 13.8, "partly_crystallised": false, "strongest_bragg_peak_of_the_cations": 0.289, "barriers_ev": {"electrons": 0.837, "holes": 1.723}, "r2scan_gap_at_one_k_point_ev": 1.875, "largest_force_left_ev_angstrom": 0.116, "structure_from_learned_potential": {"lattice_angstrom": [[9.567, 5.524, 0.0], [-9.567, 5.524, 0.0], [0.0, 0.0, 52.397]], "sites_fractional": [["Ga", 0.0023, 0.5044, 0.5349], ["Ga", 0.1636, 0.8351, 0.5344], ["Ga", 0.998, 0.9993, 0.5358], ["Ga", 0.1701, 0.3381, 0.5367], ["Ga", 0.3377, 0.6693, 0.5335], ["Ga", 0.3345, 0.1744, 0.536], ["Ga", 0.503, 0.5035, 0.5345], ["Ga", 0.6678, 0.8343, 0.5343], ["Ga", 0.4985, 0.9973, 0.5355], ["Ga", 0.6741, 0.3386, 0.5352], ["Ga", 0.8318, 0.669, 0.5355], ["Ga", 0.8342, 0.166, 0.5345], ["N", 0.1698, 0.6706, 0.5229], ["N", 0.3334, 0.0051, 0.5244], ["N", 0.1642, 0.1684, 0.524], ["N", 0.3349, 0.5003, 0.5226], ["N", 0.5025, 0.8352, 0.5221], ["N", 0.5054, 0.3361, 0.5235], ["N", 0.6672, 0.6684, 0.5224], ["N", 0.8341, 0.0003, 0.5223], ["N", 0.6657, 0.1664, 0.524], ["N", 0.8379, 0.5059, 0.5227], ["N", 0.9972, 0.8349, 0.5224], ["N", 0.0017, 0.3355, 0.5239], ["Ga", 0.1668, 0.6671, 0.4857], ["Ga", 0.3334, 0.001, 0.4864], ["Ga", 0.1658, 0.1667, 0.4864], ["Ga", 0.3334, 0.4995, 0.4856], ["Ga", 0.5007, 0.8336, 0.4854], ["Ga", 0.5009, 0.3337, 0.4861], ["Ga", 0.6671, 0.667, 0.4856], ["Ga", 0.8337, 0.9996, 0.4856], ["Ga", 0.6664, 0.1665, 0.4862], ["Ga", 0.8341, 0.5013, 0.4858], ["Ga", 0.9989, 0.8335, 0.4857], ["Ga", 0.0007, 0.3336, 0.4862], ["N", 0.0, 0.5, 0.4737], ["N", 0.1667, 0.8333, 0.4737], ["N", 0.0, 0.0, 0.4737], ["N", 0.1667, 0.3333, 0.4737], ["N", 0.3333, 0.6667, 0.4737], ["N", 0.3333, 0.1667, 0.4737], ["N", 0.5, 0.5, 0.4737], ["N", 0.6667, 0.8333, 0.4737], ["N", 0.5, 0.0, 0.4737], ["N", 0.6667, 0.3333, 0.4737], ["N", 0.8333, 0.6667, 0.4737], ["N", 0.8333, 0.1667, 0.4737], ["Ga", 0.0, 0.5, 0.4363], ["Ga", 0.1667, 0.8333, 0.4363], ["Ga", 0.0, 0.0, 0.4363], ["Ga", 0.1667, 0.3333, 0.4363], ["Ga", 0.3333, 0.6667, 0.4363], ["Ga", 0.3333, 0.1667, 0.4363], ["Ga", 0.5, 0.5, 0.4363], ["Ga", 0.6667, 0.8333, 0.4363], ["Ga", 0.5, 0.0, 0.4363], ["Ga", 0.6667, 0.3333, 0.4363], ["Ga", 0.8333, 0.6667, 0.4363], ["Ga", 0.8333, 0.1667, 0.4363], ["N", 0.1667, 0.6667, 0.4241], ["N", 0.3333, 1.0, 0.4241], ["N", 0.1667, 0.1667, 0.4241], ["N", 0.3333, 0.5, 0.4241], ["N", 0.5, 0.8333, 0.4241], ["N", 0.5, 0.3333, 0.4241], ["N", 0.6667, 0.6667, 0.4241], ["N", 0.8333, 1.0, 0.4241], ["N", 0.6667, 0.1667, 0.4241], ["N", 0.8333, 0.5, 0.4241], ["N", 0.0, 0.8333, 0.4241], ["N", 1.0, 0.3333, 0.4241], ["Ga", 0.1667, 0.6667, 0.3868], ["Ga", 0.3333, 1.0, 0.3868], ["Ga", 0.1667, 0.1667, 0.3868], ["Ga", 0.3333, 0.5, 0.3868], ["Ga", 0.5, 0.8333, 0.3868], ["Ga", 0.5, 0.3333, 0.3868], ["Ga", 0.6667, 0.6667, 0.3868], ["Ga", 0.8333, 1.0, 0.3868], ["Ga", 0.6667, 0.1667, 0.3868], ["Ga", 0.8333, 0.5, 0.3868], ["Ga", 0.0, 0.8333, 0.3868], ["Ga", 1.0, 0.3333, 0.3868], ["N", 0.0, 0.5, 0.3746], ["N", 0.1667, 0.8333, 0.3746], ["N", 0.0, 0.0, 0.3746], ["N", 0.1667, 0.3333, 0.3746], ["N", 0.3333, 0.6667, 0.3746], ["N", 0.3333, 0.1667, 0.3746], ["N", 0.5, 0.5, 0.3746], ["N", 0.6667, 0.8333, 0.3746], ["N", 0.5, 0.0, 0.3746], ["N", 0.6667, 0.3333, 0.3746], ["N", 0.8333, 0.6667, 0.3746], ["N", 0.8333, 0.1667, 0.3746], ["Ga", 0.0, 0.5, 0.3372], ["Ga", 0.1667, 0.8333, 0.3372], ["Ga", 0.0, 0.0, 0.3372], ["Ga", 0.1667, 0.3333, 0.3372], ["Ga", 0.3333, 0.6667, 0.3372], ["Ga", 0.3333, 0.1667, 0.3372], ["Ga", 0.5, 0.5, 0.3372], ["Ga", 0.6667, 0.8333, 0.3372], ["Ga", 0.5, 0.0, 0.3372], ["Ga", 0.6667, 0.3333, 0.3372], ["Ga", 0.8333, 0.6667, 0.3372], ["Ga", 0.8333, 0.1667, 0.3372], ["N", 0.1667, 0.6667, 0.325], ["N", 0.3333, 1.0, 0.325], ["N", 0.1667, 0.1667, 0.325], ["N", 0.3333, 0.5, 0.325], ["N", 0.5, 0.8333, 0.325], ["N", 0.5, 0.3333, 0.325], ["N", 0.6667, 0.6667, 0.325], ["N", 0.8333, 1.0, 0.325], ["N", 0.6667, 0.1667, 0.325], ["N", 0.8333, 0.5, 0.325], ["N", 0.0, 0.8333, 0.325], ["N", 1.0, 0.3333, 0.325], ["H", 0.3333, 1.0, 0.3055], ["H", 0.1667, 0.1667, 0.3055], ["H", 0.3333, 0.5, 0.3055], ["H", 0.5, 0.8333, 0.3055], ["H", 0.6667, 0.6667, 0.3055], ["H", 0.6667, 0.1667, 0.3055], ["H", 0.8333, 0.5, 0.3055], ["H", 0.0, 0.8333, 0.3055], ["H", 1.0, 0.3333, 0.3055], ["Ga", 0.997, 0.5015, 0.9978], ["Ga", 0.1695, 0.8393, 0.9996], ["Ga", 0.0019, 0.0017, 0.001], ["Ga", 0.1637, 0.3298, 0.9991], ["Ga", 0.331, 0.664, 0.9992], ["Ga", 0.3349, 0.1701, 0.0044], ["Ga", 0.4991, 0.4976, 0.9998], ["Ga", 0.6726, 0.8357, 0.9984], ["Ga", 0.5029, 0.0044, 0.0002], ["Ga", 0.6698, 0.3361, 0.9998], ["Ga", 0.8361, 0.6674, 0.0017], ["Ga", 0.8286, 0.1637, 0.9993], ["N", 0.1659, 0.6684, 0.0107], ["N", 0.3359, 0.001, 0.0136], ["N", 0.1648, 0.1676, 0.0135], ["N", 0.3303, 0.4976, 0.0116], ["N", 0.5018, 0.8331, 0.01], ["N", 0.505, 0.3366, 0.0133], ["N", 0.6658, 0.6662, 0.0116], ["N", 0.8343, 0.0005, 0.0125], ["N", 0.6669, 0.1684, 0.0127], ["N", 0.8352, 0.5022, 0.0129], ["N", 0.003, 0.8364, 0.0128], ["N", 0.9978, 0.3334, 0.0106], ["Ga", 0.166, 0.6665, 0.0487], ["Ga", 0.3337, 0.9993, 0.0501], ["Ga", 0.1656, 0.167, 0.0502], ["Ga", 0.3327, 0.4992, 0.0491], ["Ga", 0.5006, 0.8332, 0.0486], ["Ga", 0.5022, 0.3348, 0.05], ["Ga", 0.6663, 0.6666, 0.0492], ["Ga", 0.8332, 0.0001, 0.0494], ["Ga", 0.6669, 0.1672, 0.0495], ["Ga", 0.8339, 0.4999, 0.0496], ["Ga", 0.0011, 0.8342, 0.0498], ["Ga", 0.9995, 0.3334, 0.0485], ["N", 0.0, 0.5, 0.0618], ["N", 0.1667, 0.8333, 0.0618], ["N", 0.0, 0.0, 0.0618], ["N", 0.1667, 0.3333, 0.0618], ["N", 0.3333, 0.6667, 0.0618], ["N", 0.3333, 0.1667, 0.0618], ["N", 0.5, 0.5, 0.0618], ["N", 0.6667, 0.8333, 0.0618], ["N", 0.5, 0.0, 0.0618], ["N", 0.6667, 0.3333, 0.0618], ["N", 0.8333, 0.6667, 0.0618], ["N", 0.8333, 0.1667, 0.0618], ["Ga", 0.0, 0.5, 0.0991], ["Ga", 0.1667, 0.8333, 0.0991], ["Ga", 0.0, 0.0, 0.0991], ["Ga", 0.1667, 0.3333, 0.0991], ["Ga", 0.3333, 0.6667, 0.0991], ["Ga", 0.3333, 0.1667, 0.0991], ["Ga", 0.5, 0.5, 0.0991], ["Ga", 0.6667, 0.8333, 0.0991], ["Ga", 0.5, 0.0, 0.0991], ["Ga", 0.6667, 0.3333, 0.0991], ["Ga", 0.8333, 0.6667, 0.0991], ["Ga", 0.8333, 0.1667, 0.0991], ["N", 0.1667, 0.6667, 0.1114], ["N", 0.3333, 1.0, 0.1114], ["N", 0.1667, 0.1667, 0.1114], ["N", 0.3333, 0.5, 0.1114], ["N", 0.5, 0.8333, 0.1114], ["N", 0.5, 0.3333, 0.1114], ["N", 0.6667, 0.6667, 0.1114], ["N", 0.8333, 1.0, 0.1114], ["N", 0.6667, 0.1667, 0.1114], ["N", 0.8333, 0.5, 0.1114], ["N", 0.0, 0.8333, 0.1114], ["N", 1.0, 0.3333, 0.1114], ["Ga", 0.1667, 0.6667, 0.1487], ["Ga", 0.3333, 1.0, 0.1487], ["Ga", 0.1667, 0.1667, 0.1487], ["Ga", 0.3333, 0.5, 0.1487], ["Ga", 0.5, 0.8333, 0.1487], ["Ga", 0.5, 0.3333, 0.1487], ["Ga", 0.6667, 0.6667, 0.1487], ["Ga", 0.8333, 1.0, 0.1487], ["Ga", 0.6667, 0.1667, 0.1487], ["Ga", 0.8333, 0.5, 0.1487], ["Ga", 0.0, 0.8333, 0.1487], ["Ga", 1.0, 0.3333, 0.1487], ["N", 0.0, 0.5, 0.1609], ["N", 0.1667, 0.8333, 0.1609], ["N", 0.0, 0.0, 0.1609], ["N", 0.1667, 0.3333, 0.1609], ["N", 0.3333, 0.6667, 0.1609], ["N", 0.3333, 0.1667, 0.1609], ["N", 0.5, 0.5, 0.1609], ["N", 0.6667, 0.8333, 0.1609], ["N", 0.5, 0.0, 0.1609], ["N", 0.6667, 0.3333, 0.1609], ["N", 0.8333, 0.6667, 0.1609], ["N", 0.8333, 0.1667, 0.1609], ["Ga", 0.0, 0.5, 0.1983], ["Ga", 0.1667, 0.8333, 0.1983], ["Ga", 0.0, 0.0, 0.1983], ["Ga", 0.1667, 0.3333, 0.1983], ["Ga", 0.3333, 0.6667, 0.1983], ["Ga", 0.3333, 0.1667, 0.1983], ["Ga", 0.5, 0.5, 0.1983], ["Ga", 0.6667, 0.8333, 0.1983], ["Ga", 0.5, 0.0, 0.1983], ["Ga", 0.6667, 0.3333, 0.1983], ["Ga", 0.8333, 0.6667, 0.1983], ["Ga", 0.8333, 0.1667, 0.1983], ["N", 0.1667, 0.6667, 0.2105], ["N", 0.3333, 1.0, 0.2105], ["N", 0.1667, 0.1667, 0.2105], ["N", 0.3333, 0.5, 0.2105], ["N", 0.5, 0.8333, 0.2105], ["N", 0.5, 0.3333, 0.2105], ["N", 0.6667, 0.6667, 0.2105], ["N", 0.8333, 1.0, 0.2105], ["N", 0.6667, 0.1667, 0.2105], ["N", 0.8333, 0.5, 0.2105], ["N", 0.0, 0.8333, 0.2105], ["N", 1.0, 0.3333, 0.2105], ["H", 0.3333, 1.0, 0.23], ["H", 0.1667, 0.1667, 0.23], ["H", 0.3333, 0.5, 0.23], ["H", 0.5, 0.8333, 0.23], ["H", 0.6667, 0.6667, 0.23], ["H", 0.6667, 0.1667, 0.23], ["H", 0.8333, 0.5, 0.23], ["H", 0.0, 0.8333, 0.23], ["H", 1.0, 0.3333, 0.23], ["O", 0.9144, 0.3838, 0.6923], ["Si", 0.0025, 0.8255, 0.8883], ["O", 0.3311, 0.1807, 0.9696], ["Si", 0.8185, 0.4598, 0.6928], ["O", 0.7159, 0.8332, 0.964], ["O", 0.8711, 0.6676, 0.8844], ["O", 0.2337, 0.6838, 0.9101], ["O", 0.6501, 0.9798, 0.6099], ["O", 0.9733, 0.498, 0.9633], ["O", 0.4191, 0.9614, 0.6208], ["Nb", 0.6196, 0.0635, 0.6425], ["O", 0.8378, 0.297, 0.93], ["O", 0.9102, 0.034, 0.7449], ["O", 0.2699, 0.9011, 0.7786], ["O", 0.3093, 0.6348, 0.964], ["O", 0.1495, 0.942, 0.6151], ["O", 0.743, 0.4382, 0.6654], ["O", 0.812, 0.669, 0.5707], ["O", 0.0191, 0.5086, 0.5704], ["O", 0.3325, 0.2294, 0.5692], ["O", 0.131, 0.866, 0.7013], ["Nb", 0.5823, 0.3667, 0.6424], ["Si", 0.8289, 0.4151, 0.9472], ["O", 0.7781, 0.1116, 0.9663], ["Nb", 0.3703, 0.328, 0.9413], ["O", 0.7988, 0.1857, 0.6572], ["O", 0.4514, 0.8085, 0.7586], ["Nb", 0.6731, 0.0407, 0.8229], ["Si", 0.8054, 0.1428, 0.9364], ["Nb", 0.3412, 0.6279, 0.9301], ["O", 0.4066, 0.4444, 0.8473], ["O", 0.9022, 0.6262, 0.6993], ["Nb", 0.8286, 0.4347, 0.5987], ["O", 0.7198, 0.2864, 0.6182], ["Nb", 0.4704, 0.9463, 0.7763], ["O", 0.7225, 0.2124, 0.826], ["Nb", 0.5887, 0.8862, 0.8939], ["O", 0.8425, 0.9978, 0.8219], ["O", 0.4164, 0.1746, 0.7072], ["O", 0.1456, 0.8245, 0.8814], ["O", 0.4631, 0.2475, 0.9285], ["O", 0.1131, 0.82, 0.568], ["O", 0.7137, 0.513, 0.6132], ["Si", 0.9416, 0.0348, 0.715], ["O", 0.8375, 0.1298, 0.5689], ["O", 0.8747, 0.7007, 0.9668], ["O", 0.482, 0.9355, 0.8128], ["O", 0.6935, 0.3527, 0.9655], ["Nb", 0.5803, 0.1968, 0.7238], ["O", 0.2423, 0.4545, 0.6163], ["O", 0.2103, 0.0464, 0.7409], ["O", 0.3378, 0.6667, 0.5689], ["O", 0.1071, 0.1285, 0.7052], ["O", 0.7017, 0.0213, 0.7845], ["Nb", 0.2292, 0.0622, 0.6994], ["Nb", 0.3509, 0.0411, 0.9491], ["O", 0.6305, 0.1012, 0.7059], ["Nb", 0.9924, 0.8027, 0.5939], ["O", 0.8124, 0.5033, 0.924], ["O", 0.4763, 0.4677, 0.9653], ["O", 0.8992, 0.8727, 0.7072], ["Nb", 0.8094, 0.8889, 0.8537], ["Nb", 0.8458, 0.8108, 0.9454], ["O", 0.4713, 0.9465, 0.5694], ["O", 0.9722, 0.6438, 0.6082], ["O", 0.2452, 0.0617, 0.6637], ["Nb", 0.5392, 0.5655, 0.8656], ["O", 0.715, 0.6717, 0.9232], ["Nb", 0.8217, 0.9905, 0.5902], ["O", 0.5108, 0.7853, 0.926], ["Nb", 0.4564, 0.8317, 0.5965], ["Nb", 0.6404, 0.6358, 0.5962], ["O", 0.5384, 0.119, 0.757], ["Nb", 0.0659, 0.2864, 0.6294], ["Si", 0.069, 0.1479, 0.9467], ["O", 0.1872, 0.215, 0.6183], ["O", 0.9398, 0.1254, 0.9288], ["O", 0.488, 0.4692, 0.6161], ["O", 0.8173, 0.8112, 0.6082], ["O", 0.0231, 0.9696, 0.7865], ["O", 0.15, 0.2917, 0.9639], ["O", 0.6927, 0.7077, 0.8432], ["O", 0.6844, 0.0422, 0.9154], ["O", 1.0, 0.2277, 0.7855], ["O", 0.9697, 0.9746, 0.5715], ["Nb", 0.3218, 0.0546, 0.6309], ["O", 0.669, 0.8324, 0.5699], ["O", 0.4734, 0.3841, 0.6633], ["Si", 0.971, 0.7755, 0.713], ["O", 0.9238, 0.1124, 0.6184], ["O", 0.4235, 0.8861, 0.8812], ["O", 0.5245, 0.7087, 0.6077], ["O", 0.7123, 0.388, 0.7169], ["O", 0.9884, 0.8734, 0.9168], ["O", 0.612, 0.4788, 0.8882], ["O", 0.321, 0.9582, 0.917], ["Si", 0.7513, 0.5722, 0.9053], ["O", 0.0032, 0.0057, 0.9647], ["O", 0.1935, 0.1636, 0.9286], ["O", 0.5561, 0.9186, 0.6613], ["O", 0.6681, 0.963, 0.8569], ["O", 0.5176, 0.163, 0.6526], ["O", 0.9915, 0.7671, 0.7437], ["O", 0.9977, 0.4003, 0.6127], ["O", 0.8794, 0.1173, 0.6994], ["O", 0.3423, 0.4648, 0.9206], ["O", 0.2007, 0.8936, 0.9655], ["Nb", 0.1236, 0.9183, 0.765], ["O", 0.488, 0.0249, 0.965], ["Si", 0.9079, 0.2445, 0.6805], ["Si", 0.2776, 0.8353, 0.8965], ["Nb", 0.1783, 0.5413, 0.5916], ["O", 0.2641, 0.7091, 0.6095], ["O", 0.4209, 0.2244, 0.6145], ["O", 0.5135, 0.5188, 0.5697], ["O", 0.4836, 0.6802, 0.8813], ["Nb", 0.3318, 0.3411, 0.5959], ["O", 0.2017, 0.382, 0.5718], ["Nb", 0.8963, 0.0538, 0.782], ["O", 0.0577, 0.296, 0.6649], ["O", 0.9842, 0.9152, 0.8644], ["O", 0.7298, 0.3635, 0.5689], ["O", 0.7562, 0.8724, 0.8885]]}, "structure_after_r2scan": {"lattice_angstrom": [[9.567, 5.524, 0.0], [-9.567, 5.524, 0.0], [0.0, 0.0, 52.397]], "sites_fractional": [["Ga", 0.0001, 0.5019, 0.5351], ["Ga", 0.1611, 0.8327, 0.5346], ["Ga", 0.9955, 0.9966, 0.5362], ["Ga", 0.1684, 0.3358, 0.5365], ["Ga", 0.3354, 0.6668, 0.5335], ["Ga", 0.3326, 0.172, 0.5361], ["Ga", 0.5009, 0.5013, 0.5346], ["Ga", 0.6644, 0.8321, 0.5347], ["Ga", 0.4963, 0.995, 0.5357], ["Ga", 0.6714, 0.3359, 0.5356], ["Ga", 0.8293, 0.6665, 0.5355], ["Ga", 0.8325, 0.1637, 0.535], ["N", 0.1676, 0.6684, 0.523], ["N", 0.3313, 0.0026, 0.5246], ["N", 0.1621, 0.1659, 0.5242], ["N", 0.3333, 0.4983, 0.5226], ["N", 0.4999, 0.8331, 0.5222], ["N", 0.5034, 0.3343, 0.5236], ["N", 0.6651, 0.667, 0.5226], ["N", 0.8317, 0.9979, 0.5226], ["N", 0.6643, 0.1642, 0.5242], ["N", 0.8356, 0.5032, 0.5229], ["N", 0.995, 0.8328, 0.5226], ["N", 0.9997, 0.3331, 0.524], ["Ga", 0.1666, 0.6669, 0.4858], ["Ga", 0.3332, 0.0007, 0.4865], ["Ga", 0.1654, 0.1664, 0.4865], ["Ga", 0.3333, 0.4993, 0.4856], ["Ga", 0.5005, 0.8335, 0.4854], ["Ga", 0.5007, 0.3335, 0.4862], ["Ga", 0.6668, 0.667, 0.4857], ["Ga", 0.8335, 0.9994, 0.4858], ["Ga", 0.6663, 0.1662, 0.4863], ["Ga", 0.8339, 0.501, 0.4859], ["Ga", 0.9987, 0.8333, 0.4858], ["Ga", 0.0004, 0.3333, 0.4863], ["N", 0.0, 0.5, 0.4737], ["N", 0.1667, 0.8333, 0.4737], ["N", 0.0, 0.0, 0.4737], ["N", 0.1667, 0.3333, 0.4737], ["N", 0.3333, 0.6667, 0.4737], ["N", 0.3333, 0.1667, 0.4737], ["N", 0.5, 0.5, 0.4737], ["N", 0.6667, 0.8333, 0.4737], ["N", 0.5, 0.0, 0.4737], ["N", 0.6667, 0.3333, 0.4737], ["N", 0.8333, 0.6667, 0.4737], ["N", 0.8333, 0.1667, 0.4737], ["Ga", 0.0, 0.5, 0.4363], ["Ga", 0.1667, 0.8333, 0.4363], ["Ga", 0.0, 0.0, 0.4363], ["Ga", 0.1667, 0.3333, 0.4363], ["Ga", 0.3333, 0.6667, 0.4363], ["Ga", 0.3333, 0.1667, 0.4363], ["Ga", 0.5, 0.5, 0.4363], ["Ga", 0.6667, 0.8333, 0.4363], ["Ga", 0.5, 0.0, 0.4363], ["Ga", 0.6667, 0.3333, 0.4363], ["Ga", 0.8333, 0.6667, 0.4363], ["Ga", 0.8333, 0.1667, 0.4363], ["N", 0.1667, 0.6667, 0.4241], ["N", 0.3333, 1.0, 0.4241], ["N", 0.1667, 0.1667, 0.4241], ["N", 0.3333, 0.5, 0.4241], ["N", 0.5, 0.8333, 0.4241], ["N", 0.5, 0.3333, 0.4241], ["N", 0.6667, 0.6667, 0.4241], ["N", 0.8333, 1.0, 0.4241], ["N", 0.6667, 0.1667, 0.4241], ["N", 0.8333, 0.5, 0.4241], ["N", 0.0, 0.8333, 0.4241], ["N", 1.0, 0.3333, 0.4241], ["Ga", 0.1667, 0.6667, 0.3868], ["Ga", 0.3333, 1.0, 0.3868], ["Ga", 0.1667, 0.1667, 0.3868], ["Ga", 0.3333, 0.5, 0.3868], ["Ga", 0.5, 0.8333, 0.3868], ["Ga", 0.5, 0.3333, 0.3868], ["Ga", 0.6667, 0.6667, 0.3868], ["Ga", 0.8333, 1.0, 0.3868], ["Ga", 0.6667, 0.1667, 0.3868], ["Ga", 0.8333, 0.5, 0.3868], ["Ga", 0.0, 0.8333, 0.3868], ["Ga", 1.0, 0.3333, 0.3868], ["N", 0.0, 0.5, 0.3746], ["N", 0.1667, 0.8333, 0.3746], ["N", 0.0, 0.0, 0.3746], ["N", 0.1667, 0.3333, 0.3746], ["N", 0.3333, 0.6667, 0.3746], ["N", 0.3333, 0.1667, 0.3746], ["N", 0.5, 0.5, 0.3746], ["N", 0.6667, 0.8333, 0.3746], ["N", 0.5, 0.0, 0.3746], ["N", 0.6667, 0.3333, 0.3746], ["N", 0.8333, 0.6667, 0.3746], ["N", 0.8333, 0.1667, 0.3746], ["Ga", 0.0, 0.5, 0.3372], ["Ga", 0.1667, 0.8333, 0.3372], ["Ga", 0.0, 0.0, 0.3372], ["Ga", 0.1667, 0.3333, 0.3372], ["Ga", 0.3333, 0.6667, 0.3372], ["Ga", 0.3333, 0.1667, 0.3372], ["Ga", 0.5, 0.5, 0.3372], ["Ga", 0.6667, 0.8333, 0.3372], ["Ga", 0.5, 0.0, 0.3372], ["Ga", 0.6667, 0.3333, 0.3372], ["Ga", 0.8333, 0.6667, 0.3372], ["Ga", 0.8333, 0.1667, 0.3372], ["N", 0.1667, 0.6667, 0.325], ["N", 0.3333, 1.0, 0.325], ["N", 0.1667, 0.1667, 0.325], ["N", 0.3333, 0.5, 0.325], ["N", 0.5, 0.8333, 0.325], ["N", 0.5, 0.3333, 0.325], ["N", 0.6667, 0.6667, 0.325], ["N", 0.8333, 1.0, 0.325], ["N", 0.6667, 0.1667, 0.325], ["N", 0.8333, 0.5, 0.325], ["N", 0.0, 0.8333, 0.325], ["N", 1.0, 0.3333, 0.325], ["H", 0.3333, 1.0, 0.3055], ["H", 0.1667, 0.1667, 0.3055], ["H", 0.3333, 0.5, 0.3055], ["H", 0.5, 0.8333, 0.3055], ["H", 0.6667, 0.6667, 0.3055], ["H", 0.6667, 0.1667, 0.3055], ["H", 0.8333, 0.5, 0.3055], ["H", 0.0, 0.8333, 0.3055], ["H", 1.0, 0.3333, 0.3055], ["Ga", 0.9972, 0.4996, 0.9978], ["Ga", 0.1702, 0.8387, 0.9996], ["Ga", 0.0026, 0.0014, 0.0012], ["Ga", 0.1638, 0.3289, 0.9992], ["Ga", 0.332, 0.6639, 0.9994], ["Ga", 0.3354, 0.1691, 0.0042], ["Ga", 0.499, 0.4964, 0.9997], ["Ga", 0.6735, 0.8351, 0.9982], ["Ga", 0.5038, 0.0041, 0.0006], ["Ga", 0.6708, 0.3359, 0.9997], ["Ga", 0.8366, 0.6669, 0.0018], ["Ga", 0.8288, 0.1623, 0.9993], ["N", 0.1661, 0.6674, 0.0107], ["N", 0.3364, 0.0005, 0.0136], ["N", 0.1659, 0.1671, 0.0135], ["N", 0.3307, 0.4969, 0.0117], ["N", 0.5031, 0.8329, 0.0102], ["N", 0.5055, 0.3358, 0.0132], ["N", 0.6661, 0.6651, 0.0116], ["N", 0.8349, 0.9995, 0.0125], ["N", 0.6682, 0.1686, 0.0127], ["N", 0.8363, 0.5019, 0.0129], ["N", 0.0038, 0.8362, 0.0128], ["N", 0.998, 0.332, 0.0108], ["Ga", 0.1658, 0.6664, 0.0486], ["Ga", 0.3336, 0.9993, 0.0501], ["Ga", 0.1657, 0.167, 0.0502], ["Ga", 0.3326, 0.4991, 0.0491], ["Ga", 0.5008, 0.8332, 0.0487], ["Ga", 0.5022, 0.3347, 0.0499], ["Ga", 0.6663, 0.6665, 0.0491], ["Ga", 0.8332, 0.0, 0.0494], ["Ga", 0.6671, 0.1674, 0.0495], ["Ga", 0.834, 0.4999, 0.0496], ["Ga", 0.0011, 0.8341, 0.0497], ["Ga", 0.9994, 0.3332, 0.0485], ["N", 0.0, 0.5, 0.0618], ["N", 0.1667, 0.8333, 0.0618], ["N", 0.0, 0.0, 0.0618], ["N", 0.1667, 0.3333, 0.0618], ["N", 0.3333, 0.6667, 0.0618], ["N", 0.3333, 0.1667, 0.0618], ["N", 0.5, 0.5, 0.0618], ["N", 0.6667, 0.8333, 0.0618], ["N", 0.5, 0.0, 0.0618], ["N", 0.6667, 0.3333, 0.0618], ["N", 0.8333, 0.6667, 0.0618], ["N", 0.8333, 0.1667, 0.0618], ["Ga", 0.0, 0.5, 0.0991], ["Ga", 0.1667, 0.8333, 0.0991], ["Ga", 0.0, 0.0, 0.0991], ["Ga", 0.1667, 0.3333, 0.0991], ["Ga", 0.3333, 0.6667, 0.0991], ["Ga", 0.3333, 0.1667, 0.0991], ["Ga", 0.5, 0.5, 0.0991], ["Ga", 0.6667, 0.8333, 0.0991], ["Ga", 0.5, 0.0, 0.0991], ["Ga", 0.6667, 0.3333, 0.0991], ["Ga", 0.8333, 0.6667, 0.0991], ["Ga", 0.8333, 0.1667, 0.0991], ["N", 0.1667, 0.6667, 0.1114], ["N", 0.3333, 1.0, 0.1114], ["N", 0.1667, 0.1667, 0.1114], ["N", 0.3333, 0.5, 0.1114], ["N", 0.5, 0.8333, 0.1114], ["N", 0.5, 0.3333, 0.1114], ["N", 0.6667, 0.6667, 0.1114], ["N", 0.8333, 1.0, 0.1114], ["N", 0.6667, 0.1667, 0.1114], ["N", 0.8333, 0.5, 0.1114], ["N", 0.0, 0.8333, 0.1114], ["N", 1.0, 0.3333, 0.1114], ["Ga", 0.1667, 0.6667, 0.1487], ["Ga", 0.3333, 1.0, 0.1487], ["Ga", 0.1667, 0.1667, 0.1487], ["Ga", 0.3333, 0.5, 0.1487], ["Ga", 0.5, 0.8333, 0.1487], ["Ga", 0.5, 0.3333, 0.1487], ["Ga", 0.6667, 0.6667, 0.1487], ["Ga", 0.8333, 1.0, 0.1487], ["Ga", 0.6667, 0.1667, 0.1487], ["Ga", 0.8333, 0.5, 0.1487], ["Ga", 0.0, 0.8333, 0.1487], ["Ga", 1.0, 0.3333, 0.1487], ["N", 0.0, 0.5, 0.1609], ["N", 0.1667, 0.8333, 0.1609], ["N", 0.0, 0.0, 0.1609], ["N", 0.1667, 0.3333, 0.1609], ["N", 0.3333, 0.6667, 0.1609], ["N", 0.3333, 0.1667, 0.1609], ["N", 0.5, 0.5, 0.1609], ["N", 0.6667, 0.8333, 0.1609], ["N", 0.5, 0.0, 0.1609], ["N", 0.6667, 0.3333, 0.1609], ["N", 0.8333, 0.6667, 0.1609], ["N", 0.8333, 0.1667, 0.1609], ["Ga", 0.0, 0.5, 0.1983], ["Ga", 0.1667, 0.8333, 0.1983], ["Ga", 0.0, 0.0, 0.1983], ["Ga", 0.1667, 0.3333, 0.1983], ["Ga", 0.3333, 0.6667, 0.1983], ["Ga", 0.3333, 0.1667, 0.1983], ["Ga", 0.5, 0.5, 0.1983], ["Ga", 0.6667, 0.8333, 0.1983], ["Ga", 0.5, 0.0, 0.1983], ["Ga", 0.6667, 0.3333, 0.1983], ["Ga", 0.8333, 0.6667, 0.1983], ["Ga", 0.8333, 0.1667, 0.1983], ["N", 0.1667, 0.6667, 0.2105], ["N", 0.3333, 1.0, 0.2105], ["N", 0.1667, 0.1667, 0.2105], ["N", 0.3333, 0.5, 0.2105], ["N", 0.5, 0.8333, 0.2105], ["N", 0.5, 0.3333, 0.2105], ["N", 0.6667, 0.6667, 0.2105], ["N", 0.8333, 1.0, 0.2105], ["N", 0.6667, 0.1667, 0.2105], ["N", 0.8333, 0.5, 0.2105], ["N", 0.0, 0.8333, 0.2105], ["N", 1.0, 0.3333, 0.2105], ["H", 0.3333, 1.0, 0.23], ["H", 0.1667, 0.1667, 0.23], ["H", 0.3333, 0.5, 0.23], ["H", 0.5, 0.8333, 0.23], ["H", 0.6667, 0.6667, 0.23], ["H", 0.6667, 0.1667, 0.23], ["H", 0.8333, 0.5, 0.23], ["H", 0.0, 0.8333, 0.23], ["H", 1.0, 0.3333, 0.23], ["O", 0.9016, 0.3789, 0.6933], ["Si", 0.0135, 0.8285, 0.8889], ["O", 0.3299, 0.1759, 0.9694], ["Si", 0.7972, 0.446, 0.6936], ["O", 0.7173, 0.8274, 0.9641], ["O", 0.8817, 0.6715, 0.8844], ["O", 0.2361, 0.6767, 0.9096], ["O", 0.6432, 0.9665, 0.6109], ["O", 0.973, 0.487, 0.9633], ["O", 0.413, 0.9481, 0.6207], ["Nb", 0.6118, 0.0539, 0.6432], ["O", 0.8277, 0.286, 0.9299], ["O", 0.9356, 0.0488, 0.7466], ["O", 0.2374, 0.8634, 0.7824], ["O", 0.3166, 0.6388, 0.9643], ["O", 0.1382, 0.9316, 0.6154], ["O", 0.7247, 0.4235, 0.6659], ["O", 0.8074, 0.6642, 0.5707], ["O", 0.0146, 0.503, 0.5705], ["O", 0.3286, 0.2204, 0.5697], ["O", 0.1099, 0.8372, 0.7024], ["Nb", 0.5648, 0.3529, 0.6426], ["Si", 0.8289, 0.4096, 0.9469], ["O", 0.7769, 0.1059, 0.9664], ["Nb", 0.3707, 0.3231, 0.9411], ["O", 0.7855, 0.1736, 0.6598], ["O", 0.4797, 0.8311, 0.7699], ["Nb", 0.7168, 0.0831, 0.824], ["Si", 0.8009, 0.1333, 0.9363], ["Nb", 0.3401, 0.6204, 0.9303], ["O", 0.4507, 0.4538, 0.8421], ["O", 0.8694, 0.6119, 0.7002], ["Nb", 0.82, 0.4277, 0.5993], ["O", 0.7156, 0.2798, 0.6189], ["Nb", 0.4417, 0.9505, 0.7824], ["O", 0.7818, 0.2514, 0.8335], ["Nb", 0.5962, 0.878, 0.8917], ["O", 0.8801, 0.0307, 0.8239], ["O", 0.4083, 0.1271, 0.7071], ["O", 0.1548, 0.8247, 0.882], ["O", 0.4634, 0.2416, 0.9284], ["O", 0.1093, 0.8146, 0.5682], ["O", 0.7057, 0.5071, 0.614], ["Si", 0.951, 0.0387, 0.7165], ["O", 0.8327, 0.1255, 0.5695], ["O", 0.878, 0.698, 0.967], ["O", 0.5194, 0.0028, 0.8151], ["O", 0.695, 0.3541, 0.9655], ["Nb", 0.572, 0.1773, 0.7267], ["O", 0.2337, 0.4466, 0.6168], ["O", 0.1994, 0.0145, 0.7416], ["O", 0.3368, 0.6589, 0.5688], ["O", 0.115, 0.1201, 0.7056], ["O", 0.7678, 0.0902, 0.7877], ["Nb", 0.2191, 0.0326, 0.7005], ["Nb", 0.3549, 0.0384, 0.9488], ["O", 0.6414, 0.0856, 0.7131], ["Nb", 0.9855, 0.795, 0.5937], ["O", 0.8212, 0.5033, 0.9238], ["O", 0.4747, 0.4629, 0.9653], ["O", 0.894, 0.872, 0.7091], ["Nb", 0.8346, 0.9063, 0.8534], ["Nb", 0.8488, 0.8074, 0.9454], ["O", 0.4682, 0.9427, 0.5697], ["O", 0.9646, 0.6367, 0.6085], ["O", 0.235, 0.0305, 0.6643], ["Nb", 0.5761, 0.575, 0.8615], ["O", 0.7213, 0.6685, 0.9228], ["Nb", 0.815, 0.9844, 0.5906], ["O", 0.5121, 0.7668, 0.9229], ["Nb", 0.4546, 0.8238, 0.5959], ["Nb", 0.6337, 0.6258, 0.5966], ["O", 0.5167, 0.1132, 0.7606], ["Nb", 0.0561, 0.2811, 0.6296], ["Si", 0.0692, 0.1452, 0.9468], ["O", 0.173, 0.2051, 0.6181], ["O", 0.9399, 0.1232, 0.9291], ["O", 0.4768, 0.4546, 0.6166], ["O", 0.8105, 0.8049, 0.6082], ["O", 0.0211, 0.956, 0.7884], ["O", 0.1488, 0.2879, 0.9643], ["O", 0.7308, 0.7273, 0.8409], ["O", 0.6823, 0.0278, 0.9155], ["O", 0.0691, 0.2509, 0.7872], ["O", 0.9631, 0.969, 0.5718], ["Nb", 0.3116, 0.0359, 0.6315], ["O", 0.6566, 0.8288, 0.5704], ["O", 0.4539, 0.3628, 0.6639], ["Si", 0.9497, 0.7604, 0.7142], ["O", 0.9112, 0.1059, 0.6192], ["O", 0.4274, 0.8746, 0.88], ["O", 0.5189, 0.6968, 0.6084], ["O", 0.6906, 0.3679, 0.7173], ["O", 0.9964, 0.8716, 0.9177], ["O", 0.6254, 0.479, 0.8868], ["O", 0.3351, 0.9496, 0.9176], ["Si", 0.761, 0.5722, 0.9048], ["O", 0.0037, 0.0038, 0.965], ["O", 0.1937, 0.1606, 0.9287], ["O", 0.5429, 0.9144, 0.6632], ["O", 0.6842, 0.9691, 0.8557], ["O", 0.5078, 0.1508, 0.6524], ["O", 0.9649, 0.7448, 0.7449], ["O", 0.9908, 0.3942, 0.6127], ["O", 0.891, 0.1237, 0.7011], ["O", 0.3365, 0.4564, 0.9207], ["O", 0.2052, 0.8914, 0.9656], ["Nb", 0.1018, 0.8906, 0.7662], ["O", 0.4923, 0.0283, 0.9657], ["Si", 0.9023, 0.2425, 0.6817], ["Si", 0.2861, 0.8298, 0.8962], ["Nb", 0.174, 0.5331, 0.5912], ["O", 0.261, 0.7, 0.6092], ["O", 0.4031, 0.2092, 0.6157], ["O", 0.5108, 0.5135, 0.5698], ["O", 0.5086, 0.6814, 0.8767], ["Nb", 0.3211, 0.328, 0.5963], ["O", 0.1963, 0.3747, 0.5718], ["Nb", 0.937, 0.0844, 0.7839], ["O", 0.0495, 0.2978, 0.665], ["O", 0.0037, 0.9265, 0.866], ["O", 0.7196, 0.3568, 0.5696], ["O", 0.7715, 0.8766, 0.8879]]}, "definitions": "The barrier for holes is the channel's valence edge less the insulator's, and that for electrons is the insulator's conduction edge less the channel's. By our own rule, the glass's valence edge passes over one filled level for every 20 anions, which in oxides usually puts it 0.2 to 0.7 eV under the highest, and with nitrogen can put it further. Its conduction edge passes over up to as many empty levels that are spread over fewer than ten atoms.", "run_times": ["r²SCAN and HSE06 on the channel's crystal (4 atoms): 11 s on 16 vCPUs (Intel Xeon).", "melt, quench and vibrations of the glass with PET-MAD, 6 runs (104 atoms): 1,826 to 2,383 s each on 4 vCPUs (AMD EPYC, Intel Xeon).", "r²SCAN relaxation of the glass in the DFT code, 6 runs (104 atoms): 190 to 416 s each on 16 vCPUs (AMD EPYC).", "levels of the glass in the DFT code, once with HSE06 and twice with dielectric-dependent PBE0, 6 runs (104 atoms): 345 to 528 s each on 16 vCPUs (AMD EPYC).", "melt and quench of the insulator on the channel with PET-MAD, 10 runs (291 atoms): 692 to 1,938 s each on 16 vCPUs (AMD EPYC, Intel Xeon).", "r²SCAN relaxation of the stack in the DFT code, 10 runs (381 atoms): 486 to 2,155 s each on 16 vCPUs (AMD EPYC, Intel Xeon)."]}